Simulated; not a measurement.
{"formula": "Sr4CaO5", "space_group": "I4/m", "property": "point defect", "of": {"defect": "Li on Ca's site"}, "method": {"name": "DD-RSH-CAM supercell at one k-point, with the atoms held where r²SCAN left them after a search in PBEsol, and corrected for its size", "program": "VASP 6.6.1, with our DFT code for the band gap and the permittivities, and pydefect 0.10.1 for the correction", "known_error": "Four deep acceptors' levels were 0.4 to 1.2 eV deeper than measured."}, "notes": ["Charges from +1 to −1 were calculated, in a supercell of 50 atoms whose images lie 9.5 Å apart. There, at one mean-value k-point, away from Γ, VASP relaxed ten defect structures with PBEsol, and then, with r²SCAN, the best at each charge that the defect held. A relaxation stops, often at its first step in the second functional, once it is predicted to gain under 4 meV more in the first or 8 meV in the second, and that gain is counted. One that runs out of steps may have up to 50 meV left. The size correction (after Kumagai and Oba) uses a static permittivity of 18 to 23 by axis.", "This Li has no valence electron left to give once the defect's charge is −1, so at +1 the further holes are on the host's atoms. Only the nearest neighbours are listed, so longer bonds may be left out.", "The remaining notes are on the crystal's structure and ground state.", "The gap in r²SCAN is typically 20 to 30% too narrow, by our tests."], "caution": "Some of these results are doubtful; see the notes after them.", "values": {"host_band_gap_eV": 6.52, "stable_charges": [1, 0, -1], "further_charges_may_be_stable": true, "transition_levels": [{"charges": "+1/0", "above_valence_band_eV": 1.38, "below_conduction_band_eV": 5.14}, {"charges": "0/-1", "above_valence_band_eV": 1.88, "below_conduction_band_eV": 4.64}]}, "structure": {"cell": {"a": 8.044, "c": 5.101}, "sites": [["Sr", "8h", 0.2021, 0.3995, 0], ["Ca", "2a", 0, 0, 0], ["O", "2b", 0, 0, 0.5], ["O", "8h", 0.0952, 0.7102, 0]], "relaxed_in": "r²SCAN", "starting_structure": "a calculated one from the Alexandria database"}, "ground_state": {"method": "r²SCAN", "program": "our DFT code", "energy_above_hull_meV_per_atom": 20, "magnetic_order": "none"}, "notes_on_the_results": {"notes": ["VASP then ran DD-RSH-CAM on three of the defect's structures and on the perfect cell, with the atoms held. Those are the states that were stable in r²SCAN or might become so, and the hybrid hasn't tested any other charge. The valence-band top is the perfect cell's highest level, moved by r²SCAN's step from its k-point to the true top, and the gap of 6.5 eV is DD-RSH-CAM's by our DFT code. DD-RSH-CAM's share of exact exchange falls from 100% at short range to 28% at long range, which is the inverse of the crystal's electronic permittivity, and is half way between at 0.3 Å.", "As the Fermi level rises through the gap, the defect's charge goes from +1 to 0, then −1. (+1/0) lies 1.38 eV above the valence-band top and 5.14 eV below the conduction-band bottom. (0/−1) lies 1.88 eV above the valence-band top and 4.64 eV below the conduction-band bottom.", "Counting from the valence-band top, the study from r²SCAN's energies, in HSE06's gap of 4.9 eV, has (0/−1) at 0.87 eV. That puts (0/−1) 4.01 eV below HSE06's conduction-band bottom. That study's energy at a charge of 0 isn't plain r²SCAN's, whose self-interaction tends to spread a carrier. The trapped hole's energy is taken from its orbital, as calculated in the same structure without that carrier.", "At a charge of −1, it has 3 O at 2.18 to 2.23 Å, where Ca had 6 O at 2.45 to 2.55 Å (of which 3 O are now 3.05 to 3.27 Å away), and lies 0.6 Å off the site. At a charge of 0, with one unpaired electron and 89% of the atoms' spin on one O, it has 2 O at 1.96 to 2.14 Å, where Ca had 6 O at 2.45 to 2.55 Å (of which 4 O are now 2.79 to 3.20 Å away), and lies 0.6 Å off the site. At a charge of +1, it has 4 O at 2.00 to 2.27 Å, where Ca had 6 O at 2.45 to 2.55 Å (of which 2 O are now 2.84 to 2.96 Å away), and lies 0.4 Å off the site, and 2 O atoms have moved 1.0 Å towards the defect's site, and two O have formed a bond of 1.54 Å.", "At a charge of +1, DD-RSH-CAM leaves a force of 1.1 eV/Å, net of any in the perfect cell, on an atom, so that state might gain up to some tenths of an eV by relaxing. With self-interaction taken out, the study in r²SCAN traps a hole 0.87 eV from the valence-band top, at a charge of 0. Methods can differ by half an eV or more on such a carrier, even on one structure.", "No starting structure put a second hole into the first one's distortion, so a state with two may lie lower than any here, which would deepen its level or add one.", "In the study in r²SCAN, the last hole at a charge of +1 is bound hardly more deeply, if at all, than one that traps itself in the perfect crystal, which gains 0.42 eV with its self-interaction avoided. So it may belong or pass to the host, and that charge may not be stable. In our tests on nine oxides of Zn, Cd or main-group metals, DD-RSH-CAM's gap was always wider than the measured one, by 0.7 eV on average. So this gap may be too wide, and levels may lie nearer one edge or both than is given."]}, "run_times": {"this_property": ["Our DFT code, r²SCAN DFPT permittivity and Born charges with their ground state (10 atoms, 48 k-points, further k-points of its own for the field's response): 18 s on 4 vCPUs (AMD EPYC).", "Our DFT code, RPA@r²SCAN dielectric matrix at one q-point with its ground state (10 atoms, 3 k-points, 688 empty bands, 150 eV screening cutoff): 10 s on 16 vCPUs (AMD EPYC).", "Our DFT code, DD-RSH-CAM single point (10 atoms, 45 k-points): 19 s on 16 vCPUs (AMD EPYC).", "Our DFT code, DD-RSH-CAM's screened stand-in single point with band energies (10 atoms, 45 k-points, bands at 2 k-points): 32 s on 16 vCPUs (AMD EPYC).", "Our DFT code, r²SCAN single point (10 atoms, 48 k-points): 6 s on 4 vCPUs (AMD EPYC).", "Our DFT code, HSE06 single point with band energies (10 atoms, 45 k-points, bands at 2 k-points): 27 s on 16 vCPUs (AMD EPYC).", "Our DFT code, r²SCAN single point with band energies (10 atoms, 6×6×6 k-mesh, bands at 4 k-points): 10 s on 4 vCPUs (AMD EPYC).", "Our DFT code, r²SCAN DFPT Γ-point phonons, permittivity and Born charges with their ground state (10 atoms, 48 k-points, further k-points of its own for the field's response): 15 s on 16 vCPUs (AMD EPYC).", "pydefect, finite-size charge corrections, 21 runs: 2 to 6 s each on 4 vCPUs (AMD EPYC), summing to 72 s.", "Its runs, timed or not, include those on the perfect crystal, and the semilocal search for the defect's structures."]}}